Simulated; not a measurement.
{"material": "YAl", "space_group": "Pm-3m (221)", "method": "Plane-wave PAW DFT in our DFT code, on a perfect, fully ordered crystal, which may really be disordered, or stable only at another pressure or temperature. The main method, r²SCAN, relaxed it at 0 K within its space group, and searched its primitive cell for a lower electronic or magnetic state. Its Fermi surface is in r²SCAN, PBEsol, LAK (the meta-GGA of Lebeda, Aschebrock and Kümmel), HSE06 and r²SCAN with spin–orbit coupling, all from that structure and any moments, with no further search. Spin–orbit coupling is left out unless it's named. The interpolated bands were cut into sheets at a row of energies, for a thermal mean at 295 K, and Chambers's formula was summed over the electrons' semiclassical orbits on them, without magnetic breakdown. Except in any section on phonons, the scattering isn't calculated. Every state is assumed to have either the same mean free path λ or the same relaxation time, whose size then cancels from the weak-field Hall coefficient.", "definitions": "The Hall tensor R is that of E = (R B) × J, and is negative for electrons. Its mean is a third of its trace. The Hall density is 1/|eR|, from that mean, and counts the carriers only for a single round pocket. ρλ is the resistivity times an equal path, and its mean is that of the mean conductivity. The Hall mobility is the size of the mean R over the mean resistivity, so in an anisotropic metal it mixes directions. It's left out where the anisotropy is extreme, or puts it above the mobility for every choice of axes. The ballistic conductance is per area of the named plane. x lies along a, y in the plane of a and b, and z at right angles to both.", "tests": "Our tests, as shares of a Hall tensor's largest component (or of 0.5e-10 m³/C, if that is more), for assumed scattering: in the main method, finer meshes and sheets moved about 4,000 metals' tensors at 0 K by a median 0.3%, about one in 100 by over 10%, and the worst by 56%. Our own sum over the triangles stands in for the orbits where the usual sheets failed, where ρλ differs over tenfold between directions, or where the tensors at 0 and 295 K lie very far apart. In PBEsol, VASP with BoltzTraP2 repeated 131 cells of up to 8 atoms within a median 2.5% for equal paths and 5% for equal times, though a tenth were over about 20% off, and the worst 73%. The finer settings moved the mean transverse magnetoresistance at 100 T nm by a median 0.3% of itself and up to 20%, where it's over 0.001%. HSE06's k-mesh is twice as coarse as the others', and neither it nor the phonons' meshes were tested.", "lab_check": "Our Hall coefficients missed their lab check, which was fixed beforehand for equal paths. In 15 nonmagnetic compounds at room temperature, two of them silicides and none an aluminide, the main method's differed from the measured ones by a median 59%, with one sign wrong, and 5 of 14 elements' signs were wrong too. For equal times the compounds' differed by 57%, with no sign wrong. With the phonons' own scattering they differed by 39%, with no sign wrong, in the 14 that gave a value. Most of the measurements are of films or were read off figures, and three doubtful ones were left out. Other studies of three of our worst misses, which we looked for only afterwards, differ from those used by up to tenfold and lie nearer to ours, so these figures may overstate our errors up to twofold.", "series": ["The Al–Y system: Hall coefficients", "Crystals in Pm-3m with 1 Al and 1 X in the primitive cell: Hall coefficients", "Crystals in Pm-3m with 1 Y and 1 X in the primitive cell: Hall coefficients"], "with_the_phonons'_scattering": {"method": "The linearised Boltzmann equation was solved at 295 K, at each functional's own 0 K lattice and without spin–orbit coupling, with harmonic phonons and their couplings from density-functional perturbation theory. It leaves out thermal expansion, anharmonicity, defects and all other scattering. The mean free path is ρλ over the resistivity, averaged over three axes.", "doubts": ["Some of these results are doubtful; see the notes after them."], "by_method": {"r²SCAN": {"Hall_coefficient_1e-10_m3_C": -3.72, "resistivity_uohm_cm": 22.2, "mean_free_path_nm": 10.3, "Hall_mobility_cm2_V_s": 17.0, "cell_lengths_A": [3.603, 3.603, 3.603]}, "PBEsol": {"Hall_coefficient_1e-10_m3_C": -4.47, "resistivity_uohm_cm": 20.7, "mean_free_path_nm": 11.2, "Hall_mobility_cm2_V_s": 22.0, "cell_lengths_A": [3.564, 3.564, 3.564]}, "RPBE": {"Hall_coefficient_1e-10_m3_C": -4.86, "resistivity_uohm_cm": 22.0, "mean_free_path_nm": 9.74, "Hall_mobility_cm2_V_s": 22.0, "cell_lengths_A": [3.636, 3.636, 3.636]}}, "the_resistivity's_lab_check": "This method missed its lab check. At room temperature the main method differed from the measured phonon-limited resistivities of 10 compounds by a factor of 1.6 on average (7 too low). Studies of one compound can differ by 70%. It differed from 16 less certain values, most of which include defects' resistance, by a factor of 1.9 on average (15 too low).", "notes_on_the_results": {"doubts": ["In r²SCAN, PBEsol and RPBE the program warned that its phonons hadn't converged with their meshes."]}}, "Hall_coefficient_at_295_K_for_assumed_scattering_1e-10_m3_C": {"r²SCAN": {"equal_mean_free_paths": -4.34, "equal_relaxation_times": -7.17}, "PBEsol": {"equal_mean_free_paths": -4.64, "equal_relaxation_times": -8.46}, "LAK": {"equal_mean_free_paths": -2.89, "equal_relaxation_times": -6.11}, "HSE06": {"equal_mean_free_paths": -4.35, "equal_relaxation_times": -5.79}, "r²SCAN with spin–orbit coupling": {"equal_mean_free_paths": -4.34, "equal_relaxation_times": -7.17}}, "its_mean_for_equal_paths": {"sign": "All 5 methods with a value have it negative, though they share that assumption.", "range_across_methods_1e-10_m3_C": 1.75, "as_percent_of_their_mean_size": 43.0}, "from_that_mean": {"r²SCAN": {"sign": "as of electrons", "Hall_density_1e22_per_cm3": 1.44, "Hall_density_per_atom": 0.336, "Hall_mobility_for_each_nm_of_path_cm2_V_s": 1.89}, "PBEsol": {"sign": "as of electrons", "Hall_density_1e22_per_cm3": 1.34, "Hall_density_per_atom": 0.314, "Hall_mobility_for_each_nm_of_path_cm2_V_s": 2.12}, "LAK": {"sign": "as of electrons", "Hall_density_1e22_per_cm3": 2.16, "Hall_density_per_atom": 0.505, "Hall_mobility_for_each_nm_of_path_cm2_V_s": 1.14}, "HSE06": {"sign": "as of electrons", "Hall_density_1e22_per_cm3": 1.43, "Hall_density_per_atom": 0.335, "Hall_mobility_for_each_nm_of_path_cm2_V_s": 1.92}, "r²SCAN with spin–orbit coupling": {"sign": "as of electrons", "Hall_density_1e22_per_cm3": 1.44, "Hall_density_per_atom": 0.336, "Hall_mobility_for_each_nm_of_path_cm2_V_s": 1.9}}, "by_band_in_r²SCAN_for_equal_paths": {"about": "The bands near the Fermi level, upwards in energy, but for those with next to no part. Two that a screw axis sticks together on a face of the zone count as one.", "bands": [{"percent_of_the_conductivity": 45.1, "part_of_the_mean_Hall_coefficient_1e-10_m3_C": 5.56}, {"percent_of_the_conductivity": 54.9, "part_of_the_mean_Hall_coefficient_1e-10_m3_C": -9.9}]}, "magnetoresistance": {"about": "The rise of the resistivity in a field, in % and to no finer than 0.001, for equal paths. It depends only on the field times the path. A mean is over fields and currents along x, y and z. These values have no lab check.", "transverse_mean": {"r²SCAN": {"100 T nm": 0.66, "1000 T nm": 39.0}, "PBEsol": {"100 T nm": 0.66, "1000 T nm": 40.0}, "LAK": {"100 T nm": 0.54, "1000 T nm": 37.0}, "HSE06": {"100 T nm": 0.66, "1000 T nm": 39.0}, "r²SCAN with spin–orbit coupling": {"100 T nm": 0.66, "1000 T nm": 39.0}}, "longitudinal_mean": {"r²SCAN": {"100 T nm": 0.07, "1000 T nm": 1.1}, "PBEsol": {"100 T nm": 0.08, "1000 T nm": 1.5}, "LAK": {"100 T nm": 0.036, "1000 T nm": 0.39}, "HSE06": {"100 T nm": 0.073, "1000 T nm": 1.1}, "r²SCAN with spin–orbit coupling": {"100 T nm": 0.07, "1000 T nm": 1.1}}}, "Fermi_surface": {"r²SCAN": {"rho_lambda_1e-16_ohm_m2": 22.9, "mean_speed_1e5_m_s": 6.65, "ballistic_conductance_1e15_S_m2": {"(001)": 0.322, "(110)": 0.33, "(111)": 0.327}}, "PBEsol": {"rho_lambda_1e-16_ohm_m2": 22.0, "mean_speed_1e5_m_s": 6.17, "ballistic_conductance_1e15_S_m2": {"(001)": 0.335, "(110)": 0.345, "(111)": 0.341}}, "LAK": {"rho_lambda_1e-16_ohm_m2": 25.3, "mean_speed_1e5_m_s": 6.97, "ballistic_conductance_1e15_S_m2": {"(001)": 0.292, "(110)": 0.299, "(111)": 0.297}}, "HSE06": {"rho_lambda_1e-16_ohm_m2": 22.7, "mean_speed_1e5_m_s": 7.48, "ballistic_conductance_1e15_S_m2": {"(001)": 0.325, "(110)": 0.333, "(111)": 0.33}}, "r²SCAN with spin–orbit coupling": {"rho_lambda_1e-16_ohm_m2": 22.9, "mean_speed_1e5_m_s": 6.64, "ballistic_conductance_1e15_S_m2": {"(001)": 0.322, "(110)": 0.33, "(111)": 0.327}}}, "at_0_K": {"Hall_coefficient_1e-10_m3_C": {"r²SCAN": {"equal_mean_free_paths": -4.59, "equal_relaxation_times": -7.18}}, "largest_change_of_a_component_with_finer_meshes_and_sheets_in_r²SCAN": {"equal_mean_free_paths": {"1e-10_m3_C": 0.01, "percent_of_the_largest_component": 0.2}, "equal_relaxation_times": {"1e-10_m3_C": 0.003, "percent_of_the_largest_component": 0.0}}}, "copper_calculated_likewise": {"Hall_coefficient_at_295_K_1e-10_m3_C": {"with_the_phonons'_scattering": {"r²SCAN": -0.399, "PBEsol": -0.389, "RPBE": -0.477}, "equal_mean_free_paths": {"r²SCAN": -0.357, "PBEsol": -0.358, "LAK": -0.35, "HSE06": -0.375}, "equal_relaxation_times": {"r²SCAN": -0.452, "PBEsol": -0.453, "LAK": -0.444, "HSE06": -0.472}}, "transverse_magnetoresistance_at_100_T_nm_percent": {"r²SCAN": 0.027, "PBEsol": 0.027, "LAK": 0.027, "HSE06": 0.028}}, "structure_in_r²SCAN": {"conventional_cell": {"lengths_A": [3.6025, 3.6025, 3.6025], "angles_deg": [90.0, 90.0, 90.0]}, "primitive_vectors_A": [[3.6025, 0.0, 0.0], [0.0, 3.6025, 0.0], [0.0, 0.0, 3.6025]], "fractional_sites": [["Y", 0.0, 0.0, 0.0], ["Al", 0.5, 0.5, 0.5]]}, "run_times": ["r²SCAN relaxation of the crystal, with a search for lower electronic states, in our DFT code (2 atoms): 11 s on 32 vCPUs (AMD EPYC).", "r²SCAN Fermi sheets at 295 K, with their orbits in a magnetic field, in our DFT code (2 atoms): 12 s on 16 vCPUs (Intel Xeon).", "r²SCAN Fermi sheets at 0 K, with their orbits in a magnetic field, in our DFT code, 2 runs (2 atoms): 6 to 8 s each on 16 vCPUs (AMD EPYC).", "PBEsol Fermi sheets at 295 K, with their orbits in a magnetic field, in our DFT code (2 atoms): 12 s on 16 vCPUs (AMD EPYC).", "LAK Fermi sheets at 295 K, with their orbits in a magnetic field, in our DFT code (2 atoms): 10 s on 16 vCPUs (AMD EPYC).", "HSE06 Fermi sheets at 295 K, with their orbits in a magnetic field, in our DFT code (2 atoms): 18 s on 16 vCPUs (AMD EPYC).", "r²SCAN with spin–orbit coupling Fermi sheets at 295 K, with their orbits in a magnetic field, in our DFT code (2 atoms): 16 s on 16 vCPUs (AMD EPYC).", "r²SCAN phonons and their Hall coefficient, in our DFT code (2 atoms): 406 s on 32 vCPUs (Intel Xeon).", "PBEsol relaxation of the crystal, with a search for lower electronic states, in our DFT code (2 atoms): 14 s on 32 vCPUs (Intel Xeon).", "PBEsol phonons and their Hall coefficient, in our DFT code (2 atoms): 184 s on 32 vCPUs (AMD EPYC).", "RPBE relaxation of the crystal, with a search for lower electronic states, in our DFT code (2 atoms): 11 s on 32 vCPUs (AMD EPYC).", "RPBE phonons and their Hall coefficient, in our DFT code (2 atoms): 284 s on 32 vCPUs (AMD EPYC)."]}